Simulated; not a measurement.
{"formula": "Pb3SnTe4", "space_group": "Pm-3m", "property": "barrier to an ion's migration", "of": {"ion": "Te", "charge": -2, "mechanism": "vacancy", "path": "the easiest"}, "method": {"name": "HSE06 in a supercell, on paths from nudged elastic bands in the learned potential PET-MAD", "program": "The DFT code, with UPET 0.3.1 and ASE 3.30 for the paths", "known_error": "In our tests on 21 barriers of charged defects in insulators, nearly all of them vacancies, HSE06 missed the measured one by 0.16 eV on average and was too low in 17, where r²SCAN missed by 0.13 eV."}, "notes": ["The values leave out spin–orbit coupling.", "The remaining notes are on the crystal's structure and ground state.", "Without spin–orbit coupling, the gap in r²SCAN+rVV10 of a compound of Pb, Bi or Po can be far wider than the real one, as it is in PbTe and Bi₂Te₃.", "With spin–orbit coupling a gap in r²SCAN+rVV10 is usually too narrow, so it needn't be nearer the real one than the gap without."], "caution": "Some of these results are doubtful; see the notes after them.", "structure": {"cell": {"a": 6.454}, "sites": [["Pb", "3c", 0, 0.5, 0.5], ["Sn", "1a", 0, 0, 0], ["Te", "1b", 0.5, 0.5, 0.5], ["Te", "3d", 0.5, 0, 0]], "relaxed_in": "r²SCAN+rVV10", "starting_structure": "an ordered model of a disordered alloy, made by putting other elements into a structure from the Materials Project or the Crystallography Open Database and relaxing it with the learned potential PET-OMat"}, "values": {"barrier_eV": null}, "ground_state": {"method": "r²SCAN+rVV10", "program": "dft", "energy_above_hull_meV_per_atom": 5, "magnetic_order": "none"}, "notes_on_the_results": {"notes": ["No barrier is given, since with the charge of Te as a simple ion, the vacancy's supercell has an empty level that doesn't lie clearly above the crystal's valence band, so the vacancy may not keep that charge in HSE06.", "The search ran in the learned potential PET-MAD, in a supercell of 64 atoms that repeats every 12.9 Å, with the crystal's lattice held. The vacancy is made by removing Te²⁻, against a uniform background charge. The lattice is r²SCAN+rVV10's, and HSE06's own could give another barrier. Nothing is added to HSE06 for the dispersion forces that the ground state's method has.", "r²SCAN+rVV10 by the DFT code ran first, and put the saddle that seems to limit the path at 1.08 eV, with no correction for the cell's size. That isn't HSE06's value.", "In PET-MAD the perfect supercell is slightly unstable: relaxed from small random shifts, its atoms end up to 0.11 Å from their sites, and its energy falls by 0.7 meV per atom, or 0.04 eV in all. The hops are those of the distorted supercell, with one of each kind standing for the rest.", "As the potential relaxes it in this supercell, without DFT, the vacancy is lowest at Te2. It is 0.08 eV higher at Te1. In HSE06, Te1 is the lowest, and Te2 is 0.13 eV higher. As DFT relaxed Te2, an atom moved 0.8 Å, so its energy may be another form's.", "Energies are counted from the vacancy's lowest form, and the potential's values, in the same supercell, are in brackets. Those come from structures that the potential relaxed and DFT didn't. The vacancy's hop calculated in HSE06 is one from Te2 to Te2, of 4.56 Å along ⟨110⟩, with its saddle at 1.00 eV (1.28).", "The potential's own energies, on structures that it relaxed and DFT didn't, give 1.28 eV in this supercell. Taken as they stand, DFT's give a path in all three directions at 1.00 eV. That figure fails a check, so it may be far off, and doesn't count as a value.", "In the supercell the potential has 1.28 eV for the saddle that limits its own easiest path, and on the same structures, with no atom moved, a second potential, PET-OMat, has 1.07 eV."]}, "run_times": {"this_property": ["HSE06 single point (8 atoms, 32 k-points): 11 s on 16 vCPUs (AMD EPYC).", "HSE06 single point, 7 runs (63 atoms, 4 k-points, charged cell): 88 s to 1.8 min each on 32 vCPUs (AMD EPYC), summing to 11 min.", "r²SCAN+rVV10 single point (8 atoms, 32 k-points): 6 s on 4 vCPUs (AMD EPYC).", "r²SCAN+rVV10 single point, 18 runs (63 atoms, 4 k-points, charged cell): 20 to 35 s each on 16 vCPUs, summing to 7.6 min.", "The learned potential PET-MAD, relaxations and nudged elastic bands for a vacancy's hops (63 atoms, at least 3 paths, minima and saddles relaxed again with 255 atoms): 4.5 min on 16 vCPUs (Intel Xeon).", "The learned potential PET-MAD, finite-difference Hessian to precondition DFT's steps, 3 runs (63 atoms): 57 s each on 4 vCPUs (AMD EPYC), summing to 2.9 min.", "Together these used 9.6 vCPU-hours."]}}